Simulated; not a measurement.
{"material": "amorphous Nb₀.₆Zr₀.₄O₁.₆₇N₀.₄₂ on 4H-SiC", "family": "amorphous insulators on GaN and silicon carbide", "design": {"channel": "4H-SiC", "host": "Nb", "guest": "Zr", "share": 0.4, "nitrogen": 0.2}, "what": "one periodic stack of amorphous Nb₀.₆Zr₀.₄O₁.₆₇N₀.₄₂ and 4H-SiC(0001), with two interfaces", "formula": "Nb18Zr12C120H24N14O60Si120", "method": "Quenched from the melt with the learned potential PET-MAD, and partly relaxed in r²SCAN with the channel's inner planes held. The barriers use this stack's line-up, HSE06 edges for the channel, and dielectric-dependent PBE0 edges for the vibrating glass. The channel is two mirrored halves, whose backs are capped with hydrogen and face each other across a gap.", "check_against_measurements": {"summary": "Barriers for holes were compared with 18 photoemission values from three groups, mostly of simple oxides on GaN. A change of insulator within one group's values was 0.63 eV off, against 1.03 eV for predicting no change, but among the metal oxides alone it was hardly better than predicting no change. Barriers for electrons failed the same check (1.6 eV off, no better than no change), and oxynitrides, the interface's own dipole and the other properties are unchecked.", "properties": {"barrier for holes": {"bar": "missed, with an error in a change of 0.63 eV, where 0.5 was allowed and predicting no change gives 1.03", "least_change_taken_as_resolved": "0.65 eV"}}, "failed": {"barrier for electrons": "an error in a change of 1.63 eV, against a bar of 0.50 and 1.60 for predicting no change"}}, "known_limit": "Against 12 measured cases on GaN and SiC, ten of this method's conduction edges were within about 0.8 eV, as often high as low. MgO's was about 3 eV too low, and that of an oxide of Al and Ti 1.5 eV too high. So a change in the barrier for electrons between insulators was no better than predicting none.", "caveats": ["By our own rule, a cell is partly crystallised if its cations' strongest Bragg peak is over half a perfect crystal's. Glassy ones have 0.15 to 0.4 of it, and some lie between.", "The hybrid's gaps of these glasses can miss those of real films by about 2 eV either way. Silica's is 9.9 eV against a measured 8.9 (Afanas'ev and Stesmans, 2000), and MgO's barriers on GaN are 2.3 eV for holes and 0.1 for electrons, against a measured 1.2 and 2.8 (Supardan and colleagues, 2019)."], "quench_ps": 13.8, "partly_crystallised": false, "strongest_bragg_peak_of_the_cations": 0.262, "barriers_ev": {"electrons": -0.644, "holes": 1.331}, "r2scan_gap_at_one_k_point_ev": 1.776, "largest_force_left_ev_angstrom": 0.07, "structure_from_learned_potential": {"lattice_angstrom": [[9.228, 5.328, 0.0], [-9.228, 5.328, 0.0], [0.0, 0.0, 44.712]], "sites_fractional": [["Si", 0.0025, 0.5049, 0.6108], ["Si", 0.1708, 0.8404, 0.6144], ["Si", 0.0029, 0.0009, 0.6135], ["Si", 0.1687, 0.3382, 0.613], ["Si", 0.3355, 0.6713, 0.6129], ["Si", 0.3339, 0.1724, 0.6149], ["Si", 0.5062, 0.5034, 0.6122], ["Si", 0.6709, 0.836, 0.613], ["Si", 0.5074, 0.0103, 0.6149], ["Si", 0.6723, 0.3393, 0.6123], ["Si", 0.8358, 0.6688, 0.6135], ["Si", 0.8362, 0.1668, 0.6136], ["C", 0.17, 0.6731, 0.5986], ["C", 0.3376, 0.0065, 0.6002], ["C", 0.1679, 0.1705, 0.5995], ["C", 0.3371, 0.5035, 0.5993], ["C", 0.504, 0.8395, 0.6], ["C", 0.5024, 0.3347, 0.5991], ["C", 0.67, 0.6698, 0.5987], ["C", 0.8368, 0.0021, 0.5987], ["C", 0.6722, 0.1718, 0.5992], ["C", 0.8357, 0.5041, 0.598], ["C", 0.003, 0.8349, 0.5995], ["C", 0.0017, 0.335, 0.599], ["Si", 0.1673, 0.6685, 0.5566], ["Si", 0.3342, 0.0013, 0.5575], ["Si", 0.1668, 0.1672, 0.557], ["Si", 0.3339, 0.5005, 0.5568], ["Si", 0.5007, 0.8348, 0.5572], ["Si", 0.5, 0.3329, 0.5568], ["Si", 0.6673, 0.6673, 0.5566], ["Si", 0.834, 0.0005, 0.5567], ["Si", 0.6674, 0.1671, 0.5568], ["Si", 0.8334, 0.5008, 0.5563], ["Si", 0.0006, 0.8335, 0.5571], ["Si", 1.0, 0.3328, 0.5566], ["C", 0.1667, 0.5, 0.5426], ["C", 0.3333, 0.8333, 0.5426], ["C", 0.1667, 1.0, 0.5426], ["C", 0.3333, 0.3333, 0.5426], ["C", 0.5, 0.6667, 0.5426], ["C", 0.5, 0.1667, 0.5426], ["C", 0.6667, 0.5, 0.5426], ["C", 0.8333, 0.8333, 0.5426], ["C", 0.6667, 1.0, 0.5426], ["C", 0.8333, 0.3333, 0.5426], ["C", 0.0, 0.6667, 0.5426], ["C", 0.0, 0.1667, 0.5426], ["Si", 0.1667, 0.5, 0.5003], ["Si", 0.3333, 0.8333, 0.5003], ["Si", 0.1667, 1.0, 0.5003], ["Si", 0.3333, 0.3333, 0.5003], ["Si", 0.5, 0.6667, 0.5003], ["Si", 0.5, 0.1667, 0.5003], ["Si", 0.6667, 0.5, 0.5003], ["Si", 0.8333, 0.8333, 0.5003], ["Si", 0.6667, 1.0, 0.5003], ["Si", 0.8333, 0.3333, 0.5003], ["Si", 0.0, 0.6667, 0.5003], ["Si", 0.0, 0.1667, 0.5003], ["C", 0.1667, 0.6667, 0.4862], ["C", 0.3333, 0.0, 0.4862], ["C", 0.1667, 0.1667, 0.4862], ["C", 0.3333, 0.5, 0.4862], ["C", 0.5, 0.8333, 0.4862], ["C", 0.5, 0.3333, 0.4862], ["C", 0.6667, 0.6667, 0.4862], ["C", 0.8333, 0.0, 0.4862], ["C", 0.6667, 0.1667, 0.4862], ["C", 0.8333, 0.5, 0.4862], ["C", 0.0, 0.8333, 0.4862], ["C", 0.0, 0.3333, 0.4862], ["Si", 0.1667, 0.6667, 0.444], ["Si", 0.3333, 0.0, 0.444], ["Si", 0.1667, 0.1667, 0.444], ["Si", 0.3333, 0.5, 0.444], ["Si", 0.5, 0.8333, 0.444], ["Si", 0.5, 0.3333, 0.444], ["Si", 0.6667, 0.6667, 0.444], ["Si", 0.8333, 0.0, 0.444], ["Si", 0.6667, 0.1667, 0.444], ["Si", 0.8333, 0.5, 0.444], ["Si", 0.0, 0.8333, 0.444], ["Si", 0.0, 0.3333, 0.444], ["C", 1.0, 0.5, 0.43], ["C", 0.1667, 0.8333, 0.43], ["C", 0.0, 0.0, 0.43], ["C", 0.1667, 0.3333, 0.43], ["C", 0.3333, 0.6667, 0.43], ["C", 0.3333, 0.1667, 0.43], ["C", 0.5, 0.5, 0.43], ["C", 0.6667, 0.8333, 0.43], ["C", 0.5, 1.0, 0.43], ["C", 0.6667, 0.3333, 0.43], ["C", 0.8333, 0.6667, 0.43], ["C", 0.8333, 0.1667, 0.43], ["Si", 1.0, 0.5, 0.3877], ["Si", 0.1667, 0.8333, 0.3877], ["Si", 0.0, 0.0, 0.3877], ["Si", 0.1667, 0.3333, 0.3877], ["Si", 0.3333, 0.6667, 0.3877], ["Si", 0.3333, 0.1667, 0.3877], ["Si", 0.5, 0.5, 0.3877], ["Si", 0.6667, 0.8333, 0.3877], ["Si", 0.5, 1.0, 0.3877], ["Si", 0.6667, 0.3333, 0.3877], ["Si", 0.8333, 0.6667, 0.3877], ["Si", 0.8333, 0.1667, 0.3877], ["C", 0.1667, 0.6667, 0.3736], ["C", 0.3333, 0.0, 0.3736], ["C", 0.1667, 0.1667, 0.3736], ["C", 0.3333, 0.5, 0.3736], ["C", 0.5, 0.8333, 0.3736], ["C", 0.5, 0.3333, 0.3736], ["C", 0.6667, 0.6667, 0.3736], ["C", 0.8333, 0.0, 0.3736], ["C", 0.6667, 0.1667, 0.3736], ["C", 0.8333, 0.5, 0.3736], ["C", 0.0, 0.8333, 0.3736], ["C", 0.0, 0.3333, 0.3736], ["H", 0.1667, 0.6667, 0.3496], ["H", 0.3333, 0.0, 0.3496], ["H", 0.1667, 0.1667, 0.3496], ["H", 0.3333, 0.5, 0.3496], ["H", 0.5, 0.8333, 0.3496], ["H", 0.5, 0.3333, 0.3496], ["H", 0.6667, 0.6667, 0.3496], ["H", 0.8333, 0.0, 0.3496], ["H", 0.6667, 0.1667, 0.3496], ["H", 0.8333, 0.5, 0.3496], ["H", 0.0, 0.8333, 0.3496], ["H", 0.0, 0.3333, 0.3496], ["Si", 0.9981, 0.5019, 0.0002], ["Si", 0.1637, 0.8349, 0.0011], ["Si", 0.995, 0.001, 0.9981], ["Si", 0.1758, 0.346, 0.9964], ["Si", 0.3335, 0.6724, 0.0012], ["Si", 0.3295, 0.166, 0.9991], ["Si", 0.5009, 0.502, 0.0008], ["Si", 0.6605, 0.8359, 0.9984], ["Si", 0.5005, 0.0041, 0.0015], ["Si", 0.6654, 0.3336, 0.0006], ["Si", 0.8291, 0.6687, 0.9992], ["Si", 0.8355, 0.1716, 0.0001], ["C", 0.1639, 0.6679, 0.0142], ["C", 0.3309, 0.0016, 0.014], ["C", 0.1643, 0.1708, 0.0116], ["C", 0.3362, 0.5053, 0.0143], ["C", 0.4988, 0.837, 0.0149], ["C", 0.4979, 0.3327, 0.0136], ["C", 0.6656, 0.6704, 0.0137], ["C", 0.8304, 0.0019, 0.0131], ["C", 0.6687, 0.1705, 0.0147], ["C", 0.8317, 0.5025, 0.0139], ["C", 0.9969, 0.8356, 0.0137], ["C", 0.0045, 0.3382, 0.0127], ["Si", 0.1659, 0.6666, 0.0565], ["Si", 0.3326, 0.0003, 0.0564], ["Si", 0.1659, 0.1677, 0.0551], ["Si", 0.3337, 0.5005, 0.0562], ["Si", 0.5003, 0.8338, 0.0566], ["Si", 0.4995, 0.333, 0.0562], ["Si", 0.6666, 0.6677, 0.056], ["Si", 0.8328, 0.0001, 0.0557], ["Si", 0.6674, 0.1674, 0.0566], ["Si", 0.8331, 0.5005, 0.0563], ["Si", 0.9991, 0.8339, 0.056], ["Si", 0.0014, 0.3342, 0.0557], ["C", 0.1667, 0.5, 0.0703], ["C", 0.3333, 0.8333, 0.0703], ["C", 0.1667, 1.0, 0.0703], ["C", 0.3333, 0.3333, 0.0703], ["C", 0.5, 0.6667, 0.0703], ["C", 0.5, 0.1667, 0.0703], ["C", 0.6667, 0.5, 0.0703], ["C", 0.8333, 0.8333, 0.0703], ["C", 0.6667, 1.0, 0.0703], ["C", 0.8333, 0.3333, 0.0703], ["C", 0.0, 0.6667, 0.0703], ["C", 0.0, 0.1667, 0.0703], ["Si", 0.1667, 0.5, 0.1126], ["Si", 0.3333, 0.8333, 0.1126], ["Si", 0.1667, 1.0, 0.1126], ["Si", 0.3333, 0.3333, 0.1126], ["Si", 0.5, 0.6667, 0.1126], ["Si", 0.5, 0.1667, 0.1126], ["Si", 0.6667, 0.5, 0.1126], ["Si", 0.8333, 0.8333, 0.1126], ["Si", 0.6667, 1.0, 0.1126], ["Si", 0.8333, 0.3333, 0.1126], ["Si", 0.0, 0.6667, 0.1126], ["Si", 0.0, 0.1667, 0.1126], ["C", 0.1667, 0.6667, 0.1267], ["C", 0.3333, 0.0, 0.1267], ["C", 0.1667, 0.1667, 0.1267], ["C", 0.3333, 0.5, 0.1267], ["C", 0.5, 0.8333, 0.1267], ["C", 0.5, 0.3333, 0.1267], ["C", 0.6667, 0.6667, 0.1267], ["C", 0.8333, 0.0, 0.1267], ["C", 0.6667, 0.1667, 0.1267], ["C", 0.8333, 0.5, 0.1267], ["C", 0.0, 0.8333, 0.1267], ["C", 0.0, 0.3333, 0.1267], ["Si", 0.1667, 0.6667, 0.169], ["Si", 0.3333, 0.0, 0.169], ["Si", 0.1667, 0.1667, 0.169], ["Si", 0.3333, 0.5, 0.169], ["Si", 0.5, 0.8333, 0.169], ["Si", 0.5, 0.3333, 0.169], ["Si", 0.6667, 0.6667, 0.169], ["Si", 0.8333, 0.0, 0.169], ["Si", 0.6667, 0.1667, 0.169], ["Si", 0.8333, 0.5, 0.169], ["Si", 0.0, 0.8333, 0.169], ["Si", 0.0, 0.3333, 0.169], ["C", 1.0, 0.5, 0.1829], ["C", 0.1667, 0.8333, 0.1829], ["C", 0.0, 0.0, 0.1829], ["C", 0.1667, 0.3333, 0.1829], ["C", 0.3333, 0.6667, 0.1829], ["C", 0.3333, 0.1667, 0.1829], ["C", 0.5, 0.5, 0.1829], ["C", 0.6667, 0.8333, 0.1829], ["C", 0.5, 1.0, 0.1829], ["C", 0.6667, 0.3333, 0.1829], ["C", 0.8333, 0.6667, 0.1829], ["C", 0.8333, 0.1667, 0.1829], ["Si", 1.0, 0.5, 0.2253], ["Si", 0.1667, 0.8333, 0.2253], ["Si", 0.0, 0.0, 0.2253], ["Si", 0.1667, 0.3333, 0.2253], ["Si", 0.3333, 0.6667, 0.2253], ["Si", 0.3333, 0.1667, 0.2253], ["Si", 0.5, 0.5, 0.2253], ["Si", 0.6667, 0.8333, 0.2253], ["Si", 0.5, 1.0, 0.2253], ["Si", 0.6667, 0.3333, 0.2253], ["Si", 0.8333, 0.6667, 0.2253], ["Si", 0.8333, 0.1667, 0.2253], ["C", 0.1667, 0.6667, 0.2394], ["C", 0.3333, 0.0, 0.2394], ["C", 0.1667, 0.1667, 0.2394], ["C", 0.3333, 0.5, 0.2394], ["C", 0.5, 0.8333, 0.2394], ["C", 0.5, 0.3333, 0.2394], ["C", 0.6667, 0.6667, 0.2394], ["C", 0.8333, 0.0, 0.2394], ["C", 0.6667, 0.1667, 0.2394], ["C", 0.8333, 0.5, 0.2394], ["C", 0.0, 0.8333, 0.2394], ["C", 0.0, 0.3333, 0.2394], ["H", 0.1667, 0.6667, 0.2633], ["H", 0.3333, 0.0, 0.2633], ["H", 0.1667, 0.1667, 0.2633], ["H", 0.3333, 0.5, 0.2633], ["H", 0.5, 0.8333, 0.2633], ["H", 0.5, 0.3333, 0.2633], ["H", 0.6667, 0.6667, 0.2633], ["H", 0.8333, 0.0, 0.2633], ["H", 0.6667, 0.1667, 0.2633], ["H", 0.8333, 0.5, 0.2633], ["H", 0.0, 0.8333, 0.2633], ["H", 0.0, 0.3333, 0.2633], ["O", 0.9733, 0.9825, 0.9617], ["O", 0.3306, 0.0012, 0.8598], ["Nb", 0.3982, 0.3817, 0.741], ["O", 0.7678, 0.2857, 0.7701], ["O", 0.9481, 0.7853, 0.908], ["O", 0.9394, 0.7974, 0.8421], ["O", 0.5085, 0.0134, 0.9655], ["O", 0.6479, 0.7372, 0.8265], ["Zr", 0.3377, 0.1368, 0.9199], ["O", 0.0037, 0.5029, 0.6469], ["O", 0.6463, 0.1057, 0.7133], ["O", 0.0622, 0.041, 0.8143], ["N", 0.8271, 0.4916, 0.9124], ["Zr", 0.7016, 0.532, 0.6836], ["O", 0.1768, 0.1487, 0.8982], ["O", 0.989, 0.4537, 0.8042], ["O", 0.3277, 0.6754, 0.649], ["O", 0.4992, 0.3299, 0.9129], ["N", 0.171, 0.6434, 0.7005], ["O", 0.1028, 0.287, 0.8366], ["O", 0.1465, 0.8183, 0.9642], ["O", 0.5532, 0.3689, 0.7539], ["N", 0.675, 0.3364, 0.9613], ["Zr", 0.1706, 0.0287, 0.6876], ["Nb", 0.1864, 0.3049, 0.8765], ["O", 0.2454, 0.4483, 0.7043], ["O", 0.332, 0.889, 0.805], ["N", 0.8353, 0.8673, 0.775], ["O", 0.3345, 0.6802, 0.9647], ["O", 0.5107, 0.4895, 0.7028], ["Zr", 0.8169, 0.847, 0.9333], ["O", 0.4602, 0.7982, 0.7084], ["O", 0.0882, 0.9227, 0.7364], ["Nb", 0.3033, 0.8169, 0.8832], ["O", 0.6252, 0.6391, 0.9148], ["O", 0.298, 0.9517, 0.7073], ["O", 0.3198, 0.1194, 0.8103], ["N", 0.3189, 0.1905, 0.6533], ["Nb", 0.8448, 0.9909, 0.6732], ["O", 0.1765, 0.3564, 0.6504], ["O", 0.1857, 0.8596, 0.6513], ["O", 0.4816, 0.8731, 0.8552], ["N", 0.2929, 0.2306, 0.7105], ["Zr", 0.1586, 0.6456, 0.8035], ["Zr", 0.4932, 0.0758, 0.8245], ["O", 0.9171, 0.3411, 0.6985], ["Zr", 0.1628, 0.9149, 0.8266], ["O", 0.0857, 0.7898, 0.7884], ["O", 0.423, 0.5679, 0.751], ["O", 0.2496, 0.7109, 0.7586], ["O", 0.3227, 0.1553, 0.9625], ["O", 0.211, 0.3856, 0.9606], ["Nb", 0.6252, 0.2323, 0.7434], ["N", 0.1262, 0.6849, 0.9051], ["N", 0.819, 0.6615, 0.9603], ["N", 0.149, 0.7217, 0.8483], ["N", 0.8276, 0.1518, 0.6532], ["Nb", 0.7889, 0.3488, 0.8185], ["O", 0.6727, 0.346, 0.704], ["O", 0.5145, 0.4955, 0.649], ["O", 0.3379, 0.3194, 0.8499], ["O", 0.7472, 0.9545, 0.9041], ["O", 0.504, 0.4987, 0.9636], ["Nb", 0.3419, 0.3575, 0.6753], ["O", 0.7434, 0.8787, 0.7091], ["Nb", 0.8485, 0.879, 0.8169], ["O", 0.3364, 0.6267, 0.8106], ["O", 0.8201, 0.673, 0.7164], ["Nb", 0.8038, 0.1159, 0.8748], ["Nb", 0.8046, 0.3174, 0.937], ["O", 0.5947, 0.2824, 0.8094], ["Zr", 0.383, 0.5655, 0.9372], ["N", 0.0019, 0.9932, 0.6519], ["Nb", 0.226, 0.2362, 0.8138], ["Nb", 0.6607, 0.4994, 0.9314], ["Zr", 0.9539, 0.6515, 0.8723], ["Nb", 0.6876, 0.1929, 0.6756], ["O", 0.6871, 0.8403, 0.6495], ["O", 0.8404, 0.1919, 0.9633], ["O", 0.2616, 0.3111, 0.7754], ["Zr", 0.2515, 0.9061, 0.755], ["O", 0.2821, 0.4725, 0.8978], ["O", 0.4207, 0.7556, 0.9084], ["O", 0.6903, 0.1564, 0.9104], ["O", 0.9787, 0.262, 0.8888], ["O", 0.3748, 0.9696, 0.9133], ["Nb", 0.8786, 0.8578, 0.7337], ["Zr", 0.5671, 0.9375, 0.9314], ["O", 0.8188, 0.496, 0.8449], ["O", 0.4523, 0.0802, 0.7589], ["Nb", 0.5095, 0.7939, 0.8202], ["O", 0.6828, 0.3479, 0.6494], ["N", 0.6477, 0.8366, 0.9599], ["Zr", 0.346, 0.8424, 0.6762], ["N", 0.5217, 0.032, 0.6539], ["O", 0.825, 0.654, 0.6497], ["O", 0.836, 0.0134, 0.8443], ["Nb", 0.0856, 0.4635, 0.681], ["O", 0.5964, 0.9671, 0.8005], ["Nb", 0.3215, 0.6402, 0.7268], ["O", 0.986, 0.5025, 0.9624], ["O", 0.9953, 0.0419, 0.706], ["N", 0.7201, 0.1885, 0.8454], ["Nb", 0.0093, 0.6769, 0.9378]]}, "structure_after_r2scan": {"lattice_angstrom": [[9.228, 5.328, 0.0], [-9.228, 5.328, 0.0], [0.0, 0.0, 44.712]], "sites_fractional": [["Si", 0.0007, 0.5013, 0.611], ["Si", 0.1688, 0.836, 0.6147], ["Si", 0.0003, 0.9974, 0.6134], ["Si", 0.167, 0.3349, 0.6123], ["Si", 0.3343, 0.6681, 0.6127], ["Si", 0.3317, 0.1673, 0.6142], ["Si", 0.5032, 0.4994, 0.6123], ["Si", 0.6685, 0.8325, 0.6126], ["Si", 0.5043, 0.0046, 0.6143], ["Si", 0.6706, 0.3351, 0.612], ["Si", 0.8324, 0.6639, 0.6138], ["Si", 0.835, 0.1628, 0.6136], ["C", 0.1682, 0.6696, 0.5989], ["C", 0.3351, 0.0019, 0.6001], ["C", 0.1659, 0.1668, 0.5993], ["C", 0.3356, 0.5007, 0.5992], ["C", 0.5022, 0.8357, 0.5996], ["C", 0.5009, 0.3316, 0.5991], ["C", 0.6676, 0.6661, 0.5989], ["C", 0.8351, 0.9988, 0.5985], ["C", 0.6704, 0.168, 0.5992], ["C", 0.8343, 0.5009, 0.5981], ["C", 0.0008, 0.8312, 0.6], ["C", 0.0, 0.332, 0.599], ["Si", 0.167, 0.668, 0.5568], ["Si", 0.3337, 0.0003, 0.5573], ["Si", 0.1663, 0.1664, 0.5569], ["Si", 0.3338, 0.5002, 0.5567], ["Si", 0.5004, 0.8341, 0.557], ["Si", 0.4998, 0.3324, 0.5568], ["Si", 0.6668, 0.6665, 0.5567], ["Si", 0.8337, 1.0, 0.5566], ["Si", 0.6673, 0.1666, 0.5568], ["Si", 0.8333, 0.5004, 0.5563], ["Si", 0.0001, 0.8325, 0.5572], ["Si", 0.9996, 0.3323, 0.5566], ["C", 0.1667, 0.5, 0.5426], ["C", 0.3333, 0.8333, 0.5426], ["C", 0.1667, 1.0, 0.5426], ["C", 0.3333, 0.3333, 0.5426], ["C", 0.5, 0.6667, 0.5426], ["C", 0.5, 0.1667, 0.5426], ["C", 0.6667, 0.5, 0.5426], ["C", 0.8333, 0.8333, 0.5426], ["C", 0.6667, 1.0, 0.5426], ["C", 0.8333, 0.3333, 0.5426], ["C", 0.0, 0.6667, 0.5426], ["C", 0.0, 0.1667, 0.5426], ["Si", 0.1667, 0.5, 0.5003], ["Si", 0.3333, 0.8333, 0.5003], ["Si", 0.1667, 1.0, 0.5003], ["Si", 0.3333, 0.3333, 0.5003], ["Si", 0.5, 0.6667, 0.5003], ["Si", 0.5, 0.1667, 0.5003], ["Si", 0.6667, 0.5, 0.5003], ["Si", 0.8333, 0.8333, 0.5003], ["Si", 0.6667, 1.0, 0.5003], ["Si", 0.8333, 0.3333, 0.5003], ["Si", 0.0, 0.6667, 0.5003], ["Si", 0.0, 0.1667, 0.5003], ["C", 0.1667, 0.6667, 0.4862], ["C", 0.3333, 0.0, 0.4862], ["C", 0.1667, 0.1667, 0.4862], ["C", 0.3333, 0.5, 0.4862], ["C", 0.5, 0.8333, 0.4862], ["C", 0.5, 0.3333, 0.4862], ["C", 0.6667, 0.6667, 0.4862], ["C", 0.8333, 0.0, 0.4862], ["C", 0.6667, 0.1667, 0.4862], ["C", 0.8333, 0.5, 0.4862], ["C", 0.0, 0.8333, 0.4862], ["C", 0.0, 0.3333, 0.4862], ["Si", 0.1667, 0.6667, 0.444], ["Si", 0.3333, 0.0, 0.444], ["Si", 0.1667, 0.1667, 0.444], ["Si", 0.3333, 0.5, 0.444], ["Si", 0.5, 0.8333, 0.444], ["Si", 0.5, 0.3333, 0.444], ["Si", 0.6667, 0.6667, 0.444], ["Si", 0.8333, 0.0, 0.444], ["Si", 0.6667, 0.1667, 0.444], ["Si", 0.8333, 0.5, 0.444], ["Si", 0.0, 0.8333, 0.444], ["Si", 0.0, 0.3333, 0.444], ["C", 1.0, 0.5, 0.43], ["C", 0.1667, 0.8333, 0.43], ["C", 0.0, 0.0, 0.43], ["C", 0.1667, 0.3333, 0.43], ["C", 0.3333, 0.6667, 0.43], ["C", 0.3333, 0.1667, 0.43], ["C", 0.5, 0.5, 0.43], ["C", 0.6667, 0.8333, 0.43], ["C", 0.5, 1.0, 0.43], ["C", 0.6667, 0.3333, 0.43], ["C", 0.8333, 0.6667, 0.43], ["C", 0.8333, 0.1667, 0.43], ["Si", 1.0, 0.5, 0.3877], ["Si", 0.1667, 0.8333, 0.3877], ["Si", 0.0, 0.0, 0.3877], ["Si", 0.1667, 0.3333, 0.3877], ["Si", 0.3333, 0.6667, 0.3877], ["Si", 0.3333, 0.1667, 0.3877], ["Si", 0.5, 0.5, 0.3877], ["Si", 0.6667, 0.8333, 0.3877], ["Si", 0.5, 1.0, 0.3877], ["Si", 0.6667, 0.3333, 0.3877], ["Si", 0.8333, 0.6667, 0.3877], ["Si", 0.8333, 0.1667, 0.3877], ["C", 0.1667, 0.6667, 0.3736], ["C", 0.3333, 0.0, 0.3736], ["C", 0.1667, 0.1667, 0.3736], ["C", 0.3333, 0.5, 0.3736], ["C", 0.5, 0.8333, 0.3736], ["C", 0.5, 0.3333, 0.3736], ["C", 0.6667, 0.6667, 0.3736], ["C", 0.8333, 0.0, 0.3736], ["C", 0.6667, 0.1667, 0.3736], ["C", 0.8333, 0.5, 0.3736], ["C", 0.0, 0.8333, 0.3736], ["C", 0.0, 0.3333, 0.3736], ["H", 0.1667, 0.6667, 0.3496], ["H", 0.3333, 0.0, 0.3496], ["H", 0.1667, 0.1667, 0.3496], ["H", 0.3333, 0.5, 0.3496], ["H", 0.5, 0.8333, 0.3496], ["H", 0.5, 0.3333, 0.3496], ["H", 0.6667, 0.6667, 0.3496], ["H", 0.8333, 0.0, 0.3496], ["H", 0.6667, 0.1667, 0.3496], ["H", 0.8333, 0.5, 0.3496], ["H", 0.0, 0.8333, 0.3496], ["H", 0.0, 0.3333, 0.3496], ["Si", 0.9967, 0.4978, 0.0005], ["Si", 0.1627, 0.8312, 0.0008], ["Si", 0.9942, 0.9966, 0.9982], ["Si", 0.1723, 0.3403, 0.9972], ["Si", 0.3334, 0.6676, 0.001], ["Si", 0.3286, 0.1624, 0.9996], ["Si", 0.4991, 0.4981, 0.0008], ["Si", 0.6611, 0.8331, 0.9987], ["Si", 0.4987, 0.9997, 0.0008], ["Si", 0.6639, 0.3295, 0.0009], ["Si", 0.8283, 0.6644, 0.9993], ["Si", 0.8348, 0.1679, 0.0007], ["C", 0.164, 0.6647, 0.0138], ["C", 0.3302, 0.9979, 0.014], ["C", 0.163, 0.1669, 0.0117], ["C", 0.3346, 0.5009, 0.0144], ["C", 0.4979, 0.8338, 0.0147], ["C", 0.4968, 0.3298, 0.0137], ["C", 0.6643, 0.6667, 0.0137], ["C", 0.8308, 0.9991, 0.0134], ["C", 0.6666, 0.1657, 0.0146], ["C", 0.8307, 0.4988, 0.0141], ["C", 0.9965, 0.8321, 0.0136], ["C", 0.0031, 0.3349, 0.0133], ["Si", 0.166, 0.6661, 0.0563], ["Si", 0.3325, 0.9994, 0.0563], ["Si", 0.1655, 0.1668, 0.0552], ["Si", 0.3335, 0.4999, 0.0563], ["Si", 0.5, 0.8334, 0.0564], ["Si", 0.4993, 0.3325, 0.0562], ["Si", 0.6663, 0.667, 0.056], ["Si", 0.8327, 0.9996, 0.0558], ["Si", 0.6667, 0.1664, 0.0565], ["Si", 0.8328, 0.4999, 0.0563], ["Si", 0.999, 0.8331, 0.056], ["Si", 0.0013, 0.3337, 0.0559], ["C", 0.1667, 0.5, 0.0703], ["C", 0.3333, 0.8333, 0.0703], ["C", 0.1667, 1.0, 0.0703], ["C", 0.3333, 0.3333, 0.0703], ["C", 0.5, 0.6667, 0.0703], ["C", 0.5, 0.1667, 0.0703], ["C", 0.6667, 0.5, 0.0703], ["C", 0.8333, 0.8333, 0.0703], ["C", 0.6667, 1.0, 0.0703], ["C", 0.8333, 0.3333, 0.0703], ["C", 0.0, 0.6667, 0.0703], ["C", 0.0, 0.1667, 0.0703], ["Si", 0.1667, 0.5, 0.1126], ["Si", 0.3333, 0.8333, 0.1126], ["Si", 0.1667, 1.0, 0.1126], ["Si", 0.3333, 0.3333, 0.1126], ["Si", 0.5, 0.6667, 0.1126], ["Si", 0.5, 0.1667, 0.1126], ["Si", 0.6667, 0.5, 0.1126], ["Si", 0.8333, 0.8333, 0.1126], ["Si", 0.6667, 1.0, 0.1126], ["Si", 0.8333, 0.3333, 0.1126], ["Si", 0.0, 0.6667, 0.1126], ["Si", 0.0, 0.1667, 0.1126], ["C", 0.1667, 0.6667, 0.1267], ["C", 0.3333, 0.0, 0.1267], ["C", 0.1667, 0.1667, 0.1267], ["C", 0.3333, 0.5, 0.1267], ["C", 0.5, 0.8333, 0.1267], ["C", 0.5, 0.3333, 0.1267], ["C", 0.6667, 0.6667, 0.1267], ["C", 0.8333, 0.0, 0.1267], ["C", 0.6667, 0.1667, 0.1267], ["C", 0.8333, 0.5, 0.1267], ["C", 0.0, 0.8333, 0.1267], ["C", 0.0, 0.3333, 0.1267], ["Si", 0.1667, 0.6667, 0.169], ["Si", 0.3333, 0.0, 0.169], ["Si", 0.1667, 0.1667, 0.169], ["Si", 0.3333, 0.5, 0.169], ["Si", 0.5, 0.8333, 0.169], ["Si", 0.5, 0.3333, 0.169], ["Si", 0.6667, 0.6667, 0.169], ["Si", 0.8333, 0.0, 0.169], ["Si", 0.6667, 0.1667, 0.169], ["Si", 0.8333, 0.5, 0.169], ["Si", 0.0, 0.8333, 0.169], ["Si", 0.0, 0.3333, 0.169], ["C", 1.0, 0.5, 0.1829], ["C", 0.1667, 0.8333, 0.1829], ["C", 0.0, 0.0, 0.1829], ["C", 0.1667, 0.3333, 0.1829], ["C", 0.3333, 0.6667, 0.1829], ["C", 0.3333, 0.1667, 0.1829], ["C", 0.5, 0.5, 0.1829], ["C", 0.6667, 0.8333, 0.1829], ["C", 0.5, 1.0, 0.1829], ["C", 0.6667, 0.3333, 0.1829], ["C", 0.8333, 0.6667, 0.1829], ["C", 0.8333, 0.1667, 0.1829], ["Si", 1.0, 0.5, 0.2253], ["Si", 0.1667, 0.8333, 0.2253], ["Si", 0.0, 0.0, 0.2253], ["Si", 0.1667, 0.3333, 0.2253], ["Si", 0.3333, 0.6667, 0.2253], ["Si", 0.3333, 0.1667, 0.2253], ["Si", 0.5, 0.5, 0.2253], ["Si", 0.6667, 0.8333, 0.2253], ["Si", 0.5, 1.0, 0.2253], ["Si", 0.6667, 0.3333, 0.2253], ["Si", 0.8333, 0.6667, 0.2253], ["Si", 0.8333, 0.1667, 0.2253], ["C", 0.1667, 0.6667, 0.2394], ["C", 0.3333, 0.0, 0.2394], ["C", 0.1667, 0.1667, 0.2394], ["C", 0.3333, 0.5, 0.2394], ["C", 0.5, 0.8333, 0.2394], ["C", 0.5, 0.3333, 0.2394], ["C", 0.6667, 0.6667, 0.2394], ["C", 0.8333, 0.0, 0.2394], ["C", 0.6667, 0.1667, 0.2394], ["C", 0.8333, 0.5, 0.2394], ["C", 0.0, 0.8333, 0.2394], ["C", 0.0, 0.3333, 0.2394], ["H", 0.1667, 0.6667, 0.2633], ["H", 0.3333, 0.0, 0.2633], ["H", 0.1667, 0.1667, 0.2633], ["H", 0.3333, 0.5, 0.2633], ["H", 0.5, 0.8333, 0.2633], ["H", 0.5, 0.3333, 0.2633], ["H", 0.6667, 0.6667, 0.2633], ["H", 0.8333, 0.0, 0.2633], ["H", 0.6667, 0.1667, 0.2633], ["H", 0.8333, 0.5, 0.2633], ["H", 0.0, 0.8333, 0.2633], ["H", 0.0, 0.3333, 0.2633], ["O", 0.972, 0.9752, 0.9617], ["O", 0.3291, 0.9624, 0.8536], ["Nb", 0.3828, 0.3546, 0.7402], ["O", 0.7545, 0.2619, 0.77], ["O", 0.9408, 0.7667, 0.9074], ["O", 0.9184, 0.7532, 0.8406], ["O", 0.5017, 0.0037, 0.9645], ["O", 0.626, 0.6897, 0.8234], ["Zr", 0.3433, 0.1205, 0.9214], ["O", 0.999, 0.4966, 0.6471], ["O", 0.6526, 0.0834, 0.7117], ["O", 0.0459, 0.0006, 0.8173], ["N", 0.8242, 0.4769, 0.9139], ["Zr", 0.6918, 0.5072, 0.6823], ["O", 0.1789, 0.121, 0.899], ["O", 0.959, 0.4153, 0.8068], ["O", 0.3293, 0.6737, 0.6489], ["O", 0.4964, 0.3182, 0.9137], ["N", 0.1693, 0.6348, 0.7005], ["O", 0.1074, 0.2638, 0.8333], ["O", 0.1459, 0.8138, 0.9637], ["O", 0.5201, 0.3126, 0.7529], ["N", 0.6692, 0.3264, 0.9618], ["Zr", 0.1619, 0.008, 0.6888], ["Nb", 0.1827, 0.2667, 0.8743], ["O", 0.2402, 0.4368, 0.7033], ["O", 0.3197, 0.8266, 0.8049], ["N", 0.8264, 0.8309, 0.7749], ["O", 0.3397, 0.6706, 0.9644], ["O", 0.5015, 0.458, 0.703], ["Zr", 0.8157, 0.8374, 0.9338], ["O", 0.4564, 0.7859, 0.7093], ["O", 0.0762, 0.8831, 0.7345], ["Nb", 0.2963, 0.7901, 0.8811], ["O", 0.6219, 0.6253, 0.9147], ["O", 0.3051, 0.9495, 0.709], ["O", 0.2836, 0.0447, 0.7977], ["N", 0.3156, 0.1793, 0.6528], ["Nb", 0.8391, 0.977, 0.6738], ["O", 0.1734, 0.3486, 0.6499], ["O", 0.1838, 0.8527, 0.652], ["O", 0.4522, 0.7936, 0.8556], ["N", 0.2686, 0.2102, 0.7098], ["Zr", 0.1385, 0.5996, 0.8025], ["Zr", 0.4807, 0.0336, 0.8151], ["O", 0.9172, 0.3357, 0.6995], ["Zr", 0.145, 0.8699, 0.8255], ["O", 0.0711, 0.7486, 0.7881], ["O", 0.4103, 0.541, 0.7509], ["O", 0.2335, 0.6792, 0.7583], ["O", 0.3215, 0.1486, 0.9632], ["O", 0.2023, 0.3751, 0.961], ["Nb", 0.617, 0.1979, 0.7426], ["N", 0.1228, 0.6682, 0.9057], ["N", 0.8167, 0.6549, 0.9603], ["N", 0.1301, 0.6823, 0.8483], ["N", 0.827, 0.1443, 0.6531], ["Nb", 0.7614, 0.3198, 0.8208], ["O", 0.6558, 0.3154, 0.7039], ["O", 0.5065, 0.4875, 0.6493], ["O", 0.3198, 0.2458, 0.8473], ["O", 0.731, 0.9293, 0.9034], ["O", 0.4985, 0.4913, 0.9635], ["Nb", 0.3326, 0.3395, 0.6743], ["O", 0.7334, 0.8395, 0.7076], ["Nb", 0.8248, 0.8354, 0.8162], ["O", 0.3076, 0.5675, 0.8089], ["O", 0.8098, 0.6358, 0.7168], ["Nb", 0.7907, 0.084, 0.8731], ["Nb", 0.7971, 0.3025, 0.9379], ["O", 0.5699, 0.2506, 0.809], ["Zr", 0.3665, 0.5402, 0.9363], ["N", 0.9958, 0.9876, 0.6521], ["Nb", 0.2077, 0.1894, 0.8113], ["Nb", 0.6579, 0.489, 0.9318], ["Zr", 0.9381, 0.622, 0.8728], ["Nb", 0.6813, 0.1763, 0.6747], ["O", 0.6825, 0.8366, 0.6492], ["O", 0.8421, 0.1864, 0.964], ["O", 0.2436, 0.2728, 0.7738], ["Zr", 0.2421, 0.881, 0.7569], ["O", 0.281, 0.4356, 0.895], ["O", 0.407, 0.7291, 0.9097], ["O", 0.6921, 0.1423, 0.9106], ["O", 0.9777, 0.2206, 0.8844], ["O", 0.3795, 0.9564, 0.909], ["Nb", 0.8663, 0.8208, 0.7327], ["Zr", 0.5559, 0.9162, 0.9313], ["O", 0.7868, 0.4536, 0.8501], ["O", 0.4645, 0.0326, 0.7622], ["Nb", 0.4797, 0.739, 0.8181], ["O", 0.681, 0.3391, 0.6493], ["N", 0.6532, 0.8356, 0.9603], ["Zr", 0.345, 0.8335, 0.6772], ["N", 0.5162, 0.021, 0.6534], ["O", 0.817, 0.6451, 0.6501], ["O", 0.8161, 0.9733, 0.8444], ["Nb", 0.081, 0.4537, 0.6806], ["O", 0.5876, 0.9196, 0.8008], ["Nb", 0.3156, 0.623, 0.7263], ["O", 0.983, 0.4949, 0.9627], ["O", 0.9814, 0.0103, 0.7074], ["N", 0.6968, 0.1459, 0.8435], ["Nb", 0.0087, 0.6679, 0.9378]]}, "definitions": "The barrier for holes is the channel's valence edge less the insulator's, and that for electrons is the insulator's conduction edge less the channel's. By our own rule, the glass's valence edge passes over one filled level for every 20 anions, which in oxides usually puts it 0.2 to 0.7 eV under the highest, and with nitrogen can put it further. Its conduction edge passes over up to as many empty levels that are spread over fewer than ten atoms.", "run_times": ["r²SCAN and HSE06 on the channel's crystal (8 atoms): 8 s on 16 vCPUs (Intel Xeon).", "melt, quench and vibrations of the glass with PET-MAD, 6 runs (102 atoms): 4,141 to 4,294 s each on 4 vCPUs (AMD EPYC).", "r²SCAN relaxation of the glass in the DFT code, 6 runs (102 atoms): 240 to 1,020 s each on 16 vCPUs (Intel Xeon).", "levels of the glass in the DFT code, once with HSE06 and twice with dielectric-dependent PBE0, 6 runs (102 atoms): 253 to 1,214 s each on 16 vCPUs (AMD EPYC, Intel Xeon).", "melt and quench of the insulator on the channel with PET-MAD, 10 runs (272 atoms): 1,066 to 2,393 s each on 16 vCPUs (AMD EPYC, Intel Xeon).", "r²SCAN relaxation of the stack in the DFT code, 10 runs (368 atoms): 177 to 637 s each on 16 vCPUs (AMD EPYC, Intel Xeon)."]}